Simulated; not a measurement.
{"formula": "BaSrCaWO6", "space_group": "Cm", "property": "band gap under pressure", "method": {"name": "r²SCAN, from cells of slightly less and more volume with the shape and atoms relaxed, at 0 K", "program": "dft", "known_error": "In our tests of r²SCAN on nine mostly stiff crystals without moments, the gap's dE/d ln V was on average 1.0 eV from the measured one and its dE/dP 7 meV per GPa, though a soft crystal's error per GPa can be many times that."}, "notes": ["The slopes leave out spin–orbit coupling, which can change them.", "The remaining notes are on the crystal's structure and ground state.", "In a wide-gap oxide of Ti, V, Nb, Ta, Mo or W, the gap in r²SCAN is typically 0 to 15% below the measured edge of absorption, by our tests."], "caution": "Some of these results are doubtful; see the notes after them.", "structure": {"cell": {"a": 10.121, "b": 5.87, "c": 5.92, "beta": 125.15}, "sites": [["Ba", "2a", 0, 0, 0], ["Sr", "2a", 0.4975, 0, 0.4826], ["Ca", "2a", 0.2501, 0, 0.747], ["W", "2a", 0.7487, 0, 0.2472], ["O", "2a", 0.5236, 0, 0.9388], ["O", "2a", 0.976, 0, 0.5315], ["O", "4b", 0.2093, 0.2769, 0.4419], ["O", "4b", 0.2861, 0.2605, 0.0681]], "relaxed_in": "r²SCAN", "starting_structure": "a calculated one from the Materials Project"}, "values": {"gap_slope_with_pressure_meV_per_GPa": 14.4, "gap_slope_with_log_volume_eV": -1.78, "least_direct_gap_slope_with_log_volume_eV": -1.78, "hydrostatic_bulk_modulus_GPa": 124}, "ground_state": {"method": "r²SCAN", "program": "dft", "energy_above_hull_meV_per_atom": 14, "band_gap_eV": 3.48, "band_gap_with_spin_orbit_eV": 3.45, "magnetic_order": "none"}, "notes_on_the_results": {"notes": ["With 2% less and more volume (steps of 0.02 in ln V), and the shape and atoms relaxed, the pressure changes by +2.60 and −2.36 GPa, which is a bulk modulus of 124 GPa. Each 1% of volume changes a by 0.32%, b by 0.36% and c by 0.28%, and the angles too.", "The r²SCAN gap changes by +36 meV when squeezed and by −35 meV when stretched, so dE/d ln V is −1.78 eV and dE/dP is 14.4 meV per GPa.", "The gap stays direct, so the least direct gap has nearly the same slope.", "Its elastic constants didn't settle whether the structure is mechanically stable, and these results are for it with its symmetry kept."]}, "run_times": {"this_property": ["r²SCAN relaxation in a fixed cell, 7 runs (10 atoms, 300 k-points): from 13 s (2 steps) to 27 s (6 steps) on 16 vCPUs (AMD EPYC), summing to 2.2 min.", "r²SCAN single point with band energies, 3 runs (10 atoms, 4×4×4 k-mesh, bands at 73 k-points): 18 to 22 s each on 4 vCPUs (AMD EPYC), summing to 60 s.", "Together these used 40 vCPU-minutes."]}}